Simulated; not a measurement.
{"formula": "Ti6VGa", "space_group": "Amm2", "property": "electric field gradients and quadrupole couplings", "method": {"name": "r²SCAN", "program": "dft", "known_error": "In our tests on 74 crystals, none a known magnet or with a U, 83 quadrupole couplings lay typically 10% from the measured ones, but small ones can be far off, and in four salts with nearly degenerate d orbitals Fe's Mössbauer splittings were mostly 1.6 to 3 times too large."}, "notes": ["The gradients are for atoms at rest. Vzz is the tensor's principal value of largest size. A coupling is the size of eQVzz/h, for the isotope's tabulated quadrupole moment Q (Stone, IAEA, INDC(NDS)-0833, 2021). A site's number counts its element's sites in the structure's order.", "The gradients are those of the magnetic state, whose order, uneven filling of the orbitals or slight distortion can give a site a gradient or an asymmetry that the structure's symmetry forbids. Where it makes a site's atoms differ, the largest is given. An NQR line leaves out the hyperfine field of that order, which would split it.", "The remaining notes are on the crystal's structure and ground state.", "r²SCAN can give a metal moments that are too large, or that the real one lacks, and can choose the wrong order."], "caution": "Some of these results are doubtful; see the notes after them.", "structure": {"cell": {"a": 4.558, "b": 6.411, "c": 9.198}, "sites": [["Ti", "2a", 0, 0, 0], ["Ti", "2b", 0.5, 0, 0.253], ["Ti", "4d", 0, 0.2492, 0.7465], ["Ti", "4e", 0.5, 0.2378, 0.5072], ["V", "2a", 0, 0, 0.4921], ["Ga", "2b", 0.5, 0, 0.7642]], "relaxed_in": "r²SCAN", "starting_structure": "a calculated one from the Alexandria database"}, "values": {"sites": {"Ti1": {"Vzz_1e21_V_per_m2": -1.44, "asymmetry": 0.07, "isotope": "49Ti", "quadrupole_coupling_size_MHz": 8.58, "highest_NQR_line_MHz": 1.84}, "Ti2": {"Vzz_1e21_V_per_m2": 4.13, "asymmetry": 0.08, "isotope": "49Ti", "quadrupole_coupling_size_MHz": 24.7, "highest_NQR_line_MHz": 5.29}, "Ti3": {"Vzz_1e21_V_per_m2": 0.64, "asymmetry": 0.4, "isotope": "49Ti", "quadrupole_coupling_size_MHz": 3.8, "highest_NQR_line_MHz": 0.8}, "Ti4": {"Vzz_1e21_V_per_m2": 1.79, "asymmetry": 0.09, "isotope": "49Ti", "quadrupole_coupling_size_MHz": 10.7, "highest_NQR_line_MHz": 2.29}, "V": {"Vzz_1e21_V_per_m2": -2.46, "asymmetry": 0.5, "isotope": "51V", "quadrupole_coupling_size_MHz": 3.1, "highest_NQR_line_MHz": 0.647}, "Ga": {"Vzz_1e21_V_per_m2": -1.03, "asymmetry": 0.72, "Vzz_axis": "along b", "isotope": "69Ga", "quadrupole_coupling_size_MHz": 4.25, "highest_NQR_line_MHz": 2.3}}}, "ground_state": {"method": "r²SCAN", "program": "dft", "energy_above_hull_meV_per_atom": 45, "magnetic_order": "antiferromagnetic"}, "notes_on_the_results": {"notes": ["By Löwdin's projections, Ga's p orbital along the axis of Vzz holds 1.02 electrons, and the two across it 1.02 each on average. These counts move charge from anions to cations, so they compare only between sites with like neighbours, and to about 0.03 electron. In our tests an imbalance of under 0.2 electron followed the gradient poorly.", "At Ti1, Ti2, Ti3, Ti4 and V, a coarser mesh of k-points may change the gradient by up to a quarter, or by 0.04 × 10²¹ V/m² where it is small.", "The remaining notes are on the crystal's structure and ground state.", "The crystal's relaxation began in space group P-6m2 with 8 atoms in the primitive cell, and didn't keep that symmetry.", "Against the structure on which the magnetic orders were first compared, the lowest one's relaxation strains the crystal by up to 10.3% and shifts atoms by up to 0.44 Å."]}, "run_times": {"this_property": ["r²SCAN single point with electric field gradients, 2 runs (16 atoms, spin-polarised): 91 s (320 k-points) and 2.0 min (700 k-points) on 16 vCPUs (Intel Xeon).", "r²SCAN single point (16 atoms, 320 k-points, spin-polarised): 67 s on 16 vCPUs (AMD EPYC).", "Together these used 75 vCPU-minutes."]}}